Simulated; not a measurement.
{"reaction": "BMe2(nBu) → BHMe2 + C4H8", "what": "β-Hydride elimination from nBu in butyldimethylborane, in the gas", "ligands": {"Me": "methyl", "nBu": "butyl"}, "about": "Each species is calculated as one uncharged molecule in vacuum, in its lowest form found, whatever its form in a real solid, liquid or vapour. Molecules are chosen to fill series, and some have never been made.", "series": ["β-Hydride elimination from nBu in MMe2(nBu), in the gas", "β-Hydride elimination from X in BMe2X, in the gas"], "method": {"program": "The DFT code, in Gaussian basis sets, with all electrons and scalar relativity (X2C).", "structures": "Shapes, conformers and spins were searched with the learned potential OrbMol-v2. The lowest few of each spin were then relaxed in PBE0-D3(BJ), which also gave the harmonic vibrations. That used x2c-TZVPPall on C and H, and the energies' basis on other atoms.", "energies": "Single points on those structures, each with a search for lower electronic states, in x2c-TZVPPall (quadruple zeta from K on) with added diffuse functions, and with no counterpoise correction. Open shells are unrestricted, and so is a singlet where that lowers it. Each species has the spin that is lowest in ωB97M-V, which is the main method. ωB97M(2) is a double hybrid.", "CCSD(T)": "On restricted Hartree–Fock orbitals, in x2c-TZVPPall, plus MP2's change on going to x2c-QZVPPall with added diffuse functions. Hf to Hg instead have cc-pwCVTZ-PP and cc-pwCVQZ-PP, with core potentials. The valence is correlated, with any shells just under it, and the rest is frozen. It isn't extrapolated to a complete basis.", "thermal_terms": "An ideal gas at 1 bar, of rigid rotors with PBE0-D3(BJ)'s unscaled harmonic vibrations. The entropy of modes under about 100 cm⁻¹ is damped by Grimme's formula. Only one conformer counts, so entropies and free energies of floppy molecules are rough. All the methods share these terms, and the spin–orbit shift.", "charges_and_bond_orders": "Intrinsic charges and spin populations come from the DFT code's own form of intrinsic atomic orbitals, and bond orders are Wiberg–Mayer indices in similar orbitals.", "spin_orbit_coupling": "Only degenerate radicals' first-order lowering is counted, from their PBE0 orbitals, or for a free atom from the DFT code's built-in PBE atom."}, "check_against_measurements": "This kind of step is unchecked, as the check had no such case. On 16 measured enthalpies of reductive elimination (of H2, CH4, SiH4 or a halogen, mostly from groups 13 and 14), ωB97M-V is off by a mean of 11 kJ/mol (3.7%), and passes the marks that were set beforehand.", "check_of_the_search": "Of 139 random reactions that were searched again, with 2.5 times the effort and other random starts, 0 of 263 species and 2 of 32 saddles came out over 4 kJ/mol lower. The largest fall in a barrier was 41 kJ/mol (13%). The reaction enthalpies moved by a mean of 0.1 kJ/mol (0.04%). That leaves out 1 whose repeat hadn't ended.", "products_less_reactants": {"enthalpy_at_298_K_kJ_per_mol": {"ωB97M-V": 129.3, "PBE0-D3(BJ)": 140.2, "r²SCAN-D4": 132.2, "ωB97M(2)": 129.8, "CCSD(T)": 125.3}, "agreement": "The 5 values agree on its sign. They span 15 kJ/mol, or 11% of ωB97M-V's.", "its_parts_kJ_per_mol": {"ωB97M-V electronic energy": 142.3, "spin–orbit shift": 0.0, "PBE0-D3(BJ) zero-point energy": -14.3, "heating to 298 K": 1.3}, "PBE0-D3(BJ)_entropy_at_298_K_J_per_mol_K": 162, "ωB97M-V_Gibbs_energy_at_1_bar_kJ_per_mol": {"298 K": 81, "500 K": 46, "700 K": 11}, "D3(BJ)_dispersion's_part_of_PBE0's_value_kJ_per_mol": 9.9}, "barrier": {"path": "One step, in the reactant's spin, in which a hydrogen moves from the ligand's β carbon to the centre, through a four-membered ring. No other mechanism was searched, and one may be faster.", "search": "It's the lowest found in 24 tries with the learned potential OrbMol-v2, refined in PBE0-D3(BJ). It was followed downhill to both sides in PBE0-D3(BJ) too.", "check_against_measurements": "A check on 9 measured activation energies (of β-hydride elimination from alkyls of B, Al and Ga, and of the decay of SiH4, Si2H6 and GeH4) missed its marks, as only 5 gave a saddle in PBE0. With ωB97M-V added for such saddles, 9 of the same cases give one, and ωB97M-V is off by a mean of 10 kJ/mol (6.3%), and most on Si2H6, whose saddle lies under its products. Its changes between like molecules are 83% off, and too few are clear for a verdict.", "from_the_separate_reactants_to_the_saddle_without_tunnelling": {"enthalpy_at_298_K_kJ_per_mol": {"ωB97M-V": 132.6, "PBE0-D3(BJ)": 135.3, "r²SCAN-D4": 131.1, "ωB97M(2)": 133.6, "CCSD(T)": 130.2}, "agreement": "The 5 values agree on its sign. They span 5 kJ/mol, or 4% of ωB97M-V's.", "its_parts_kJ_per_mol": {"ωB97M-V electronic energy": 138.6, "spin–orbit shift": 0.0, "PBE0-D3(BJ) zero-point energy": -3.1, "heating to 298 K": -2.9}, "PBE0-D3(BJ)_entropy_at_298_K_J_per_mol_K": -26, "ωB97M-V_Gibbs_energy_at_1_bar_kJ_per_mol": {"298 K": 140, "500 K": 143, "700 K": 146}, "D3(BJ)_dispersion's_part_of_PBE0's_value_kJ_per_mol": -5.4}, "saddle_in_PBE0-D3(BJ)": {"imaginary_wavenumber_cm⁻¹": 78, "breaking": [{"bond": "C–H", "length_Å": 2.2, "order": 0.02}, {"bond": "B–C", "length_Å": 2.117, "order": 0.31}], "forming": [{"bond": "B–H", "length_Å": 1.214, "order": 0.9}], "moving_hydrogen's_intrinsic_charge_e": 0.0, "centre's_intrinsic_charge_e": 0.08, "atoms_Å": "B 0.000 0.000 0.000; C -0.099 -1.151 -1.098; H -0.948 -0.912 -1.748; H 0.781 -1.222 -1.743; H -0.300 -2.147 -0.692; C 0.523 1.450 -0.402; H 1.411 1.440 -1.041; H 0.730 2.097 0.456; H -0.270 1.946 -0.972; C -0.672 -1.743 3.731; C -0.017 -1.921 2.372; C 0.752 -0.708 1.942; C 1.722 -0.707 1.008; H -1.376 -0.909 3.716; H 0.070 -1.541 4.507; H -1.222 -2.639 4.022; H -0.780 -2.138 1.621; H 0.656 -2.783 2.381; H 0.569 0.206 2.499; H -0.949 0.029 0.757; H 2.348 0.157 0.844; H 1.996 -1.619 0.493"}}, "rates": {"method": "Transition-state theory for this one path, with no tunnelling or recrossing. It's capped where the step or its reverse would outrun the collisions of hard spheres 5 Å across. It's the forward rate alone, in the high-pressure limit, so a small molecule at a reactor's pressure can be far slower, and a surface far faster. The rates aren't checked against measurements, and an error of 10 kJ/mol changes one 8-fold at 300 °C. The methods share their entropies, whose error can be tenfold too, and isn't in the spread.", "200 °C": {"log10_of_the_rate_per_s": {"ωB97M-V": -2.8, "PBE0-D3(BJ)": -3.1, "r²SCAN-D4": -2.6, "ωB97M(2)": -2.9, "CCSD(T)": -2.5}, "spread_across_methods_in_powers_of_ten": 0.6, "in_ωB97M-V": {"set_by": "the saddle", "ΔH_kJ_per_mol": 132, "log10_of_the_prefactor_of_exp(−ΔH/RT)_per_s": 11.8}}, "300 °C": {"log10_of_the_rate_per_s": {"ωB97M-V": -0.1, "PBE0-D3(BJ)": -0.3, "r²SCAN-D4": 0.0, "ωB97M(2)": -0.2, "CCSD(T)": 0.1}, "spread_across_methods_in_powers_of_ten": 0.5, "in_ωB97M-V": {"set_by": "the saddle", "ΔH_kJ_per_mol": 131, "log10_of_the_prefactor_of_exp(−ΔH/RT)_per_s": 11.9}}, "400 °C": {"log10_of_the_rate_per_s": {"ωB97M-V": 1.8, "PBE0-D3(BJ)": 1.6, "r²SCAN-D4": 1.9, "ωB97M(2)": 1.8, "CCSD(T)": 2.0}, "spread_across_methods_in_powers_of_ten": 0.4, "in_ωB97M-V": {"set_by": "the saddle", "ΔH_kJ_per_mol": 131, "log10_of_the_prefactor_of_exp(−ΔH/RT)_per_s": 12.0}}}, "species": [{"species": "BMe2(nBu)", "name": "butyldimethylborane", "formula": "C6H15B", "spin": "singlet", "starts_relaxed": {"by the learned potential": 32, "by DFT, until clearly higher": 3}, "in_PBE0-D3(BJ)": {"bonds_to_the_centre": [{"ligand": "Me", "count": 2, "distances_Å": {"B–C": 1.568}, "bond_order": 1.03, "relaxed_force_constant_N_per_m": 366, "ligand's_intrinsic_charge_e": -0.14}, {"ligand": "nBu", "count": 1, "distances_Å": {"B–C": 1.571}, "bond_order": 1.01, "relaxed_force_constant_N_per_m": 361, "ligand's_intrinsic_charge_e": -0.13}], "angles_degrees": {"C–B–C": [119, 120, 121]}, "centre's_charge_e": {"intrinsic": 0.4, "Bader": 2.0}, "dipole_moment_D": 0.06, "highest_filled_level_eV": -8.02, "orbital_gap_eV": 7.8, "zero_point_energy_kJ_per_mol": 521.2, "entropy_at_298_K_J_per_mol_K": 420, "strongest_harmonic_infrared_bands_[cm⁻¹,km/mol]": [[1326, 108], [1346, 82], [3030, 54], [3113, 88], [3124, 58]], "atoms_Å": "B 0.000 0.000 0.000; C 0.588 -0.465 -1.377; H -0.050 -0.170 -2.216; H 1.531 0.076 -1.535; H 0.807 -1.532 -1.453; C -0.591 1.445 0.147; H -0.405 2.104 -0.702; H -0.257 1.939 1.064; H -1.680 1.353 0.258; C -0.889 -1.110 5.005; C -0.453 -1.610 3.640; C -0.444 -0.521 2.579; C -0.005 -1.006 1.206; H -1.899 -0.694 4.967; H -0.223 -0.321 5.365; H -0.888 -1.909 5.749; H -1.115 -2.420 3.314; H 0.548 -2.050 3.709; H 0.213 0.291 2.910; H -1.445 -0.080 2.513; H 0.990 -1.470 1.267; H -0.645 -1.844 0.885"}}, {"species": "BHMe2", "name": "dimethylborane", "formula": "C2H7B", "spin": "singlet", "starts_relaxed": {"by the learned potential": 16, "by DFT, until clearly higher": 1}, "in_PBE0-D3(BJ)": {"bonds_to_the_centre": [{"ligand": "H", "count": 1, "distances_Å": {"B–H": 1.204}, "bond_order": 0.96, "relaxed_force_constant_N_per_m": 354, "ligand's_intrinsic_charge_e": 0.0}, {"ligand": "Me", "count": 2, "distances_Å": {"B–C": 1.557}, "bond_order": 1.06, "relaxed_force_constant_N_per_m": 380, "ligand's_intrinsic_charge_e": -0.13}], "angles_degrees": {"C–B–C": [123], "C–B–H": [118]}, "centre's_charge_e": {"intrinsic": 0.25, "Bader": 1.98}, "dipole_moment_D": 0.44, "highest_filled_level_eV": -8.64, "orbital_gap_eV": 8.03, "zero_point_energy_kJ_per_mol": 221.5, "entropy_at_298_K_J_per_mol_K": 289, "strongest_harmonic_infrared_bands_[cm⁻¹,km/mol]": [[982, 35], [1219, 42], [1331, 179], [2558, 161], [3132, 37]], "atoms_Å": "B 0.000 0.000 0.000; H 0.677 -0.490 -0.867; C 0.039 -0.641 1.418; H 0.971 -0.278 1.878; H 0.131 -1.729 1.409; H -0.776 -0.343 2.082; C -0.872 1.241 -0.353; H -1.757 0.836 -0.868; H -1.240 1.805 0.506; H -0.407 1.918 -1.073"}}, {"species": "C4H8", "name": "1-butene", "formula": "C4H8", "smiles": "C=CCC", "spin": "singlet"}], "run_times": ["search over shapes, conformers and spins, with the learned potential OrbMol-v2, 3 runs (10 to 22 atoms): 22 to 74 s each on 4 vCPUs (AMD EPYC).", "PBE0-D3(BJ) relaxations and vibrations, in the DFT code (22 atoms): 94 s on 8 vCPUs (AMD EPYC).", "single points in four functionals, with PBE0's charges and bond orders, in the DFT code, 2 runs (22 atoms): 117 to 125 s each on 8 vCPUs (AMD EPYC, Intel Xeon).", "PBE0-D3(BJ) relaxations and vibrations, in the DFT code, 2 runs (10 to 12 atoms): 12 to 38 s each on 4 vCPUs (AMD EPYC).", "single points in four functionals, with PBE0's charges and bond orders, in the DFT code, 2 runs (10 to 12 atoms): 27 to 33 s each on 4 vCPUs (AMD EPYC).", "CCSD(T) in a triple-zeta basis, and MP2 in a quadruple-zeta one, in the DFT code, 2 runs (22 atoms): 307 to 329 s each on 16 vCPUs (AMD EPYC).", "CCSD(T) in a triple-zeta basis, and MP2 in a quadruple-zeta one, in the DFT code, 2 runs (10 to 12 atoms): 8 to 26 s each on 8 vCPUs (AMD EPYC).", "search for the saddle point, with the learned potential OrbMol-v2 (22 atoms): 299 s on 4 vCPUs (AMD EPYC).", "PBE0-D3(BJ) saddle search and vibrations, in the DFT code (22 atoms): 313 s on 8 vCPUs (AMD EPYC)."]}